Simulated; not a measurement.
{"formula": "ZnTe", "space_group": "F-43m", "property": "the electronic and static permittivities, Born charges and optical vibrations at Γ", "method": {"name": "the dielectric response, starting from the crystal as relaxed in BLYP", "program": "our DFT code", "run_in": "BLYP", "as_run": ["Our DFT code calculated the response to a field and the vibrations at Γ by perturbation theory in BLYP, for the relaxed crystal. The k-mesh may be coarse for the vibrations. It wasn't refined further, since a small error in their forces would change the static permittivity by under 4%."], "by_quantity": ["birefringence: BLYP, of the electrons alone, at long wavelengths; in size", "refractive index: BLYP, of the electrons alone, at long wavelengths"], "in_general": "Perturbation theory gives the electronic permittivity and, except in most magnets, the Born charges. Where it can't take the ground state's functional, another stands in. Harmonic vibrations give the ions' part. Against measurements, r²SCAN's electronic permittivity was typically 5% off (HSE06's 2%), at worst 31% high or 66% low, and the top frequency 3%. Across 120 crystals, r²SCAN's static permittivity was typically 4% off below 20, and 21% above. Our DFT code gives the electrons' response and force constants. A repeat uses VASP. Our own scripts take slopes where runs give only forces or Berry phases, impose symmetry and sum rules, find the modes, and apply Gonze and Lee's formulas.", "caveats": ["In our tests r²SCAN's ε∞ was 7% above measurement in GaAs, but 29% in Cu₂O, whose band edge has d states."]}, "notes": ["Our DFT code calculated the response to a field and the vibrations at Γ by perturbation theory in BLYP, for the relaxed crystal. The k-mesh may be coarse for the vibrations. It wasn't refined further, since a small error in their forces would change the static permittivity by under 4%."], "caution": "Some of these results are doubtful; see the notes after them.", "structure": {"cell": {"a": 6.315}, "sites": [["Zn", "4a", 0, 0, 0], ["Te", "4c", 0.25, 0.25, 0.25]], "relaxed_in": "BLYP", "starting_structure": "a measured one from the Crystallography Open Database"}, "values": {"electronic_permittivity": 9.67, "static_permittivity": 13.8, "refractive_index": 3.11, "birefringence": 0, "lowest_optical_vibration_at_Γ_in_cm⁻¹": 152, "highest_vibration_at_Γ_without_the_longitudinal_shift_in_cm⁻¹": 152, "highest_vibration_at_Γ_with_the_longitudinal_shift_in_cm⁻¹": 181}, "notes_on_the_results": {"notes": ["Electronic permittivity ε∞, with the ions held: 9.67. Well below the gap and above the vibrations, the mean gives a refractive index of 3.110. In BLYP, whose gaps are usually too narrow, the least direct gap is only 0.68 eV, so the index and the figures that follow from it may be too large. In our tests r²SCAN's ε∞ was 7% above measurement in GaAs, but 29% in Cu₂O, whose band edge has d states.", "Born charges in e, as means over directions: Zn +2.28, Te −2.28.", "Static permittivity, with the ions free and the cell held: 13.8. The ions' part comes from the vibration at 152 cm⁻¹, whose kinetic energy is 66% Zn and 34% Te.", "Optical vibrations at Γ, without the longitudinal shift, in cm⁻¹: 152* (×3). Those marked * are infrared-active. With the field that a long polar wave brings, the highest frequency in any direction is 181 cm⁻¹."], "on_the_method": {"caveats": ["In BLYP, whose gaps are usually too narrow, the least direct gap is only 0.68 eV, so the index and the figures that follow from it may be too large."]}}, "run_times": {"this_calculation": ["Our DFT code, BLYP DFPT Γ-point phonons, permittivity and Born charges with their ground state (2 atoms, 9×9×9 k-mesh, 12×12×12 non-uniform k-mesh for the field's response in a reduced basis): 28 s on 4 vCPUs (Intel Xeon)."]}}